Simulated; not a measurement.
{"formula": "La2Pd4GeSb3", "space_group": "P-4m2", "property": "Bader charges", "method": {"name": "r²SCAN, with Bader's analysis of the density", "program": "our DFT code", "known_error": "In our tests on over 100 crystals, our DFT code's and VASP's mean charges of an element differed by 0.01 e in the median, and by about 0.3 e at most, in perchlorates, where our DFT code's match a calculation with all the electrons."}, "notes": ["Sites are numbered by element in the order of the structure's list, and are given only where an element's atoms differ by 0.05 e or more.", "A Bader charge is not an oxidation state: in a salt it's usually smaller, and in an alloy it also counts how the atoms share the space.", "Our own script averages the atoms' charges, and gives any maximum of the density on a bond between two like atoms of a non-metal or metalloid to those atoms.", "Electrons between the atoms, as in an electride, count as an atom's unless the density has a maximum there.", "The values leave out spin–orbit coupling."], "structure": {"cell": {"a": 4.577, "c": 10.533}, "sites": [["La", "2g", 0, 0.5, 0.251], ["Pd", "1a", 0, 0, 0], ["Pd", "1b", 0.5, 0.5, 0], ["Pd", "2g", 0, 0.5, 0.6188], ["Ge", "1c", 0.5, 0.5, 0.5], ["Sb", "1d", 0, 0, 0.5], ["Sb", "2g", 0, 0.5, 0.8669]], "relaxed_in": "r²SCAN", "starting_structure": "a calculated one from the Alexandria database"}, "values": {"mean_charges_e": {"La": 1.61, "Pd": -0.71, "Ge": -0.07, "Sb": -0.11}, "charges_of_unlike_sites_e": {"Pd1": -0.6, "Pd2": -0.6, "Pd3": -0.81, "Sb1": 0.0, "Sb2": -0.17}, "mean_basin_volumes_Å3": {"La": 23.1, "Pd": 20.8, "Ge": 19.3, "Sb": 23.9}}, "ground_state": {"method": "r²SCAN", "program": "our DFT code", "energy_above_hull_meV_per_atom": 6, "magnetic_order": "none"}, "run_times": {"this_property": ["Our DFT code, r²SCAN single point with Bader charges (10 atoms, 384 k-points): 43 s on 4 vCPUs (AMD EPYC)."]}}